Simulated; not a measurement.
{"formula": "AgGa5Se4S4", "space_group": "P-42m", "property": "effective masses", "method": {"name": "r²SCAN without spin–orbit coupling or phonons, as the bare bands' conductivity masses, averaged over each edge's carriers at 300 K", "program": "The DFT code and BoltzTraP2 26.3.1", "known_error": "In our tests against HSE06 with spin–orbit coupling, r²SCAN's mean masses were 8% off for the electrons of 12 semiconductors and 13% off for the holes of nine, which were mostly too light."}, "notes": ["A carrier's mass is the harmonic mean over directions.", "The distance to the next band is the least at one k-point, among the states within 0.1 eV of the edge.", "Spin–orbit coupling splits a degenerate valence top, and can make the holes' density-of-states mass lighter.", "The remaining notes are on the crystal's structure and ground state.", "r²SCAN puts Cu's and Ag's filled d levels too high, so such a compound's gap is typically 0.6 to 1.1 eV too narrow, and can close."], "structure": {"cell": {"a": 5.365, "c": 11.431}, "sites": [["Ag", "1a", 0, 0, 0], ["Ga", "1b", 0.5, 0.5, 0.5], ["Ga", "4m", 0, 0.5, 0.2694], ["Se", "4n", 0.2672, 0.2672, 0.146], ["S", "4n", 0.243, 0.243, 0.606]], "relaxed_in": "r²SCAN", "starting_structure": "a calculated one, made by putting other elements into a structure from the Materials Project or the Crystallography Open Database and relaxing it with the learned potential PET-OMat"}, "values": {"electron_mass_mₑ": 0.23, "electron_masses_by_direction_mₑ": {"in the ab plane": 0.22, "along c": 0.24}, "electron_density_of_states_mass_mₑ": 0.22, "effective_density_of_conduction_states_at_300_K_per_cm3": 2.5e+18, "conduction_bottom_at": "Γ", "distance_to_the_next_conduction_band_eV": 0.89, "hole_mass_mₑ": 0.94, "hole_masses_by_direction_mₑ": {"in the ab plane": 0.63, "along c": 44}, "hole_density_of_states_mass_mₑ": 3.2, "effective_density_of_valence_states_at_300_K_per_cm3": 1.4e+20, "valence_top_at": "A", "distance_to_the_next_valence_band_eV": 0.0}, "ground_state": {"method": "r²SCAN", "program": "dft", "energy_above_hull_meV_per_atom": 13, "magnetic_order": "none"}, "notes_on_the_results": {"notes": ["Two bands meet at the valence top."]}, "run_times": {"this_property": ["r²SCAN single point with band energies (14 atoms, 64 k-points, bands at 30 k-points): 37 s on 4 vCPUs (AMD EPYC).", "r²SCAN single point with band energies, 5 runs (14 atoms, 64 k-points): from 30 s (bands at 142 k-points) to 41 s (bands at 320 k-points) on 16 vCPUs (AMD EPYC), summing to 3.0 min.", "BoltzTraP2, band interpolation and Boltzmann transport (14 atoms, 4 bands, 633 irreducible k-points): 10 s on 4 vCPUs (Intel Xeon).", "Together these used 52 vCPU-minutes."]}}